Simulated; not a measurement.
{"formula": "YbRe2", "space_group": "P6_3/mmc", "property": "magnetic ground state among collinear orders", "method": {"name": "r²SCAN", "program": "dft", "known_error": "On compounds of Ce, Yb and the actinides in our tests, it told rightly whether a magnet has a net moment or is an antiferromagnet in 29 of 41, and gave moments to 30 of 43 that have no magnetic order."}, "notes": ["The moments are spins alone, and a site's is that within a sphere whose radius is about 0.4 of its atom's shortest bond.", "The values with spin–orbit coupling rest on a further run, with no atom moved and the spins started along c. All the others leave it out.", "r²SCAN binds trivalent Yb too weakly, by about 0.6 eV for each Yb atom beyond its usual error, and divalent YbCl₂ by 0.4, in our tests against measurement. It also puts Yb's filled 4f levels too high, which narrows the gap of a compound of divalent Yb or closes it."], "caution": "Some of these results are doubtful; see the notes after them.", "structure": {"cell": {"a": 5.362, "c": 8.69}, "sites": [["Yb", "4f", "1/3", "2/3", 0.0623], ["Re", "2a", 0, 0, 0], ["Re", "6h", 0.8289, 0.6578, 0.25]], "relaxed_in": "r²SCAN", "starting_structure": "a calculated one from the Materials Project"}, "values": {"magnetic_order": "antiferromagnetic", "kind_of_order_is_decided_in_this_method": false, "net_moment_μB_per_formula_unit": 0.0, "site_moments_μB": {"Yb": [0.26, -0.26]}, "with_spin_orbit": {"sizes_of_spin_moments_μB": {"Yb": 0.26}}, "without_it_on_the_same_k_points": {"sizes_of_spin_moments_μB": {"Yb": 0.27}}, "list_of_orders": [{"order": "the ground state's order (spins opposed in all of the Yb–Yb pairs at 3.27 Å, none at 5.34 Å and all at 5.43 Å)", "energy_meV_per_magnetic_atom": -1.2}, {"order": "no moments", "energy_meV_per_magnetic_atom": 0}, {"order": "spins opposed in half of the Yb–Yb pairs at 3.27 Å, 2/3 at 5.34 Å and none at 5.43 Å", "energy_meV_per_magnetic_atom": 1.1}]}, "ground_state": {"method": "r²SCAN", "program": "dft", "energy_above_hull_meV_per_atom": 0}, "notes_on_the_results": {"notes": ["By their coarse meshes of k-points, the list's energies can be several meV off.", "The magnetic order is undecided, since the lowest states are too close to rank with confidence. The values are for one of them. Spins are opposed in all of the Yb–Yb pairs at 3.26 Å and in all at 3.28 Å. The spins form alternating (001) layers, 1.1 to 3.3 Å apart. Only some starts reach its moments, and DFT often gives such a metal moments that the real one lacks, so this one's may not be real.", "This is the lowest state found from 11 collinear starts. The list's distances and energies, per Yb, are from rougher runs with fewer k-points, on the structure relaxed from parallel spins. With the two compared states relaxed and with the full k-points, this state lies 0.8 meV per Yb below parallel spins.", "Spin–orbit coupling takes the ground state's density of states at the Fermi level from 1.16 to 1.84 per eV per atom. So large a change may come from a sharp peak, and is then unreliable."]}}